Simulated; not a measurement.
{"formula": "SrCaMgSbAs", "space_group": "Cmc2_1", "property": "point defect", "of": {"defect": "Mg vacancy"}, "method": {"name": "r²SCAN+rVV10 supercell at one k-point, searched from several starting structures in PBEsol, corrected for its size, and set against HSE06's band edges", "program": "VASP 6.6.1, with our DFT code for the band edges and the permittivity, and pydefect 0.10.1 for the correction"}, "notes": ["Charges from +4 to −2 were calculated, in a supercell of 50 atoms whose images lie 11.7 Å apart. There, at one mean-value k-point, away from Γ, VASP relaxed 23 defect structures with PBEsol, and then, with r²SCAN+rVV10, the best at each charge that the defect held. A relaxation stops, often at its first step in the second functional, once it is predicted to gain under 4 meV more in the first or 8 meV in the second, and that gain is counted. One that runs out of steps may have up to 50 meV left. The size correction (after Kumagai and Oba) uses a static permittivity of 13.5 to 15.1 by axis.", "The remaining notes are on the crystal's structure and ground state.", "The gap in r²SCAN+rVV10 is typically 20 to 30% too narrow, by our tests.", "With spin–orbit coupling a gap in r²SCAN+rVV10 is usually too narrow, so it needn't be nearer the real one than the gap without."], "caution": "Some of these results are doubtful; see the notes after them.", "structure": {"cell": {"a": 4.494, "b": 17.094, "c": 7.605}, "sites": [["Sr", "4a", 0, 0.2106, 0], ["Ca", "4a", 0, 0.0344, 0.3557], ["Mg", "4a", 0, 0.4036, 0.1879], ["Sb", "4a", 0, 0.4348, 0.5639], ["As", "4a", 0, 0.1676, 0.5975]], "relaxed_in": "r²SCAN+rVV10", "starting_structure": "a calculated one from the Open Quantum Materials Database"}, "values": {"host_band_gap_eV": 1.56, "stable_charges": null, "transition_levels": [{"charges": "+4/+3", "above_valence_band_eV": 0.0, "below_conduction_band_eV": 1.56}, {"charges": "+3/+2", "above_valence_band_eV": null, "below_conduction_band_eV": null}, {"charges": "+2/-1", "above_valence_band_eV": null, "below_conduction_band_eV": null}, {"charges": "-1/-2", "above_valence_band_eV": 0.21, "below_conduction_band_eV": 1.35, "kind": "shallow acceptor"}], "formation_energy_with_fermi_level_at_valence_band_top_eV": {"+4": 2.55, "+3": 2.55, "+2": null, "+1": 3.25, "-1": 2.94, "-2": 3.15}, "formation_energy_with_fermi_level_in_mid_gap_eV": 1.59, "growth_for_these_energies": {"favours_the_defect": "most", "chemical_potentials_from_elements_at_0_K_eV": {"Mg": -0.66}, "in_equilibrium_with": ["solid SrMg₂As₂ from the Materials Project", "solid Sr₂Ca₃Sb₄ (structure by analogy)", "solid SrCaMgAs₂ (structure by analogy)"]}, "opposite_growth": {"chemical_potentials_from_elements_at_0_K_eV": {"Mg": -0.12}, "in_equilibrium_with": ["solid SrMg₂As₂ from the Materials Project", "solid Ca₅Sb₂As (structure by analogy)", "solid Sr₂MgSb₂ from OQMD"], "adds_to_formation_energy_eV": 0.53}, "unpaired_electrons": {"+4": 0, "+3": 1, "+2": 0, "-2": 0}}, "ground_state": {"method": "r²SCAN+rVV10", "program": "our DFT code", "energy_above_hull_meV_per_atom": 0, "magnetic_order": "none"}, "notes_on_the_results": {"notes": ["Aligned by the mean electrostatic potential, HSE06's valence-band top lies 0.20 eV below r²SCAN+rVV10's, and its conduction-band bottom 0.08 eV above r²SCAN+rVV10's, whose gap is 1.29 eV with the supercell's settings. These values leave out spin–orbit coupling, which narrows the ground state's gap by 0.14 eV. Unless it is said below, a deep level stays put while those edges move, so its depth changes by that edge's shift.", "The level (−1/−2) is shallow: no deeper state of its hole was found by a search that began in PBEsol, and a hydrogen-like model with a calculated band mass of 0.78 free-electron masses binds it by roughly 0.21 eV.", "At a charge of −2, its 2 nearest As (at first 2.65 Å away) move about 0.1 Å outwards, and its 2 nearest Sb (at first 2.91 Å away) move about 0.1 Å outwards. At a charge of +3, with one unpaired electron and 76% of the atoms' spin on two Sb and two As, one Sb atom nearby moves 2.9 Å, into the empty site, and then has 2 As at 2.75 to 2.80 Å and 1 Sb at 3.00 Å. At a charge of +4, one Sb atom nearby moves 2.7 Å, into the empty site, and then has 2 As at 2.67 Å and 1 Sb at 2.95 Å.", "The following capture's numbers are only for information, and aren't settled, since the energy of one of its two charges isn't. At a charge of +3 the defect can capture an electron from the conduction-band bottom, which frees 1.34 eV. The atoms then move, by 4.4 amu^½ Å in mass-weighted distance, and give 0.31 eV to phonons, so the emission peaks at 1.03 eV. Of that relaxation, 0.09 eV is the correction for the cell's size, mostly for the ions' polarisation beyond it. The motion and its forces are only those within the cell. By the forces that set off that motion, the phonons' mean energy is 14 meV, and so the Huang–Rhys factor is 22. That makes the band 0.16 eV wide at half its height in the cold, and 0.30 eV at 300 K. The two states' parabolas cross 0.85 eV up, which is the classical barrier to capture without light. Any error in HSE06's gap passes into these energies. This capture is at the level (+3/+2), 0.22 eV above the valence-band top and 1.34 eV below the conduction-band bottom. That isn't among the levels above, since the state at a charge of +2 misses being stable by 0.12 eV where it comes nearest. In that state, one Sb atom nearby moves 3.1 Å, into the empty site, and then has 2 As at 2.84 to 2.89 Å, 1 Sb at 3.06 Å and 1 Sr at 3.43 Å.", "At a charge of 0 or above, the vacancy's holes can bond the anions around it in many ways. So further starting structures brought those anions together, or moved one towards the empty site. The most promising new structures, if any, were also relaxed in r²SCAN+rVV10, and count where it finds them clearly lower. A still lower one isn't ruled out. That near the valence-band top, and at so high a charge, (+4/+3) may not lie in the gap at all, given the error of the correction for the cell's size.", "The closed shell at a charge of +2 came out unstable beside a stable open one, from whose structure it wasn't started. So a lower form or spin of it may have been missed, and its energy and levels aren't settled.", "These numbers aren't settled, and are only for information. The charges that came out stable are +4, +3, −1 and −2. With the Fermi level at the valence-band top, the formation energy came out at 2.77 eV at a charge of +2. Counted from the valence-band top, the runs put the level (+3/−1) at 0.10 eV.", "The size correction reaches 1.6 eV, so the energy at a charge of +4 is less sure. The level (+4/+3) lies inside r²SCAN's own valence band, and would leave the gap if it moved with that edge to HSE06's. At a charge of +3 and +4 it has in effect become Sb on Mg's site beside a vacancy of Sb. No barrier to that change was calculated, so a plain vacancy may persist, with other levels. Only the nearest neighbours are listed, so longer bonds may be left out."], "on_the_method": {"known_error": "This sort of defect wasn't checked systematically, but donors' levels deeper than 0.1 eV were 0.4 eV from measured ones on average, and anion vacancies' 0.6 eV; formation energies were 0.5 eV off for Schottky and Frenkel pairs, nearly all in halides, and a like calculation of neutral oxygen vacancies was 0.8 eV off."}}, "run_times": {"this_property": ["Our DFT code, r²SCAN single point, 2 runs (10 atoms): 16 s (45 k-points) and 40 s (160 k-points) on 4 vCPUs (Intel Xeon).", "Our DFT code, r²SCAN single point with band energies, 2 runs (10 atoms, 45 k-points): 20 s (bands at 8 k-points) and 54 s (bands at 62 k-points) on 4 vCPUs (Intel Xeon).", "Our DFT code, HSE06 single point with band energies (10 atoms, 48 k-points, bands at 1 k-point): 2.4 min on 16 vCPUs (Intel Xeon).", "Our DFT code, r²SCAN single point with band energies (10 atoms, 80 k-points, bands at 4 k-points): 21 s on 4 vCPUs (Intel Xeon).", "Our DFT code, r²SCAN DFPT Γ-point phonons, permittivity and Born charges with their ground state (10 atoms, 80 k-points, further k-points of its own for the field's response): 56 s on 16 vCPUs (AMD EPYC).", "pydefect, finite-size charge corrections, 24 runs: 2 to 4 s each on 4 vCPUs, summing to 63 s.", "Its runs, timed or not, include those on the perfect crystal, and any on an element, but not those behind its hull of competing phases."]}}